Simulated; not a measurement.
{"fragment": "NiCl2", "formula": "NiCl2", "face": "Ni₂Al₃(10-11)", "about": "Part of a network of reactions for the thermal atomic layer deposition of Ni2Al3 on itself. The slab was cut from the crystal at rev-vdW-DF2's lattice (a = 4.023, c = 4.895 Å), and is 8.5 Å thick, with its lowest 56% of atoms held and Al outermost. In rev-vdW-DF2 it had the lowest surface energy of 27 endings of 9 low-index faces that aren't polar, each in its smallest cell, at chemical potentials midway between those of the film's equilibria with its two neighbouring solids. In rev-vdW-DF2's tests of this slab with Cl, CO and an adatom, a finer k-mesh than the energies' moved an energy of adsorption by up to 0.01 eV (0.9%), a wider cell (where the site was the same) by 0.01 eV (0.9%), and more held layers by 0.04 eV (2.9%), where the percentages are of those energies' mean size.", "method": "Plane-wave PAW DFT. rev-vdW-DF2 made the structures and vibrations, from starts that learned potentials proposed, and r²SCAN+rVV10, optB88-vdW and RPBE are single points on those structures. optB88-vdW is close kin to rev-vdW-DF2, so their agreement shows little, and RPBE has no dispersion, so it binds large fragments too weakly. A star marks what is adsorbed. Each fragment is alone in its cell on a clean face, where a film that grows is crowded and rough. Energies are electronic, with no zero-point energy unless they say so. The slab is Al60Ni30, with its lowest 50 atoms held, in a cell of 1.21 nm² by 25 Å, with a dipole correction. Its k-mesh is 2×2 shifted for structures and 3×3 for energies, which are extrapolated from a Gaussian smearing of 0.2 eV. Each energy had a search for lower electronic states. rev-vdW-DF2's also tested for a magnet, and the other methods have spin only where it found one. Free molecules and solids were relaxed in rev-vdW-DF2 too, in cells and meshes of their own, and each method has one cutoff for them and the slab. Atoms count as bonded within 1.22 times the sum of their covalent radii plus 0.1 Å, and hollows of different stacking aren't told apart. Wavenumbers are with the slab held still, so by the reduced mass the stretch of a bond to one of its atoms is too low, by up to about half where that atom is much the lighter.", "search": "The learned potential PET-MAD relaxed 112 starts, which were made by bringing the free molecule down onto the face, and as that could put its centre on the slab, 48 more that were docked. It then tried 64 changes to the lowest. Another learned potential relaxed 144 more starts. DFT relaxed 3 of the proposed structures.", "known_errors": ["Against 9 binding energies of H, O and small molecules on Ru, Rh and Ir, derived from measurements, the mean absolute error was 0.33 eV (29% of the mean size) in rev-vdW-DF2, 0.49 (43%) in r²SCAN+rVV10, 0.33 (29%) in optB88-vdW and 0.29 (25%) in RPBE. In rev-vdW-DF2, all of them were too strong. RPBE's error is mostly that of NH₃ and two alkanes, which it binds too weakly or not at all. In rev-vdW-DF2, 7 differences between them of over 0.2 eV (0.61 on average) were 25% off, and 100% had the right sign. So rev-vdW-DF2 missed our pass mark (0.2 eV and 25%, with differences under 50% off and 85% right in sign). Trends between faces are barely tested. No measured case had a halogen, a precursor or a large ligand, or was on Mo or a compound.", "In all 26 whole reactions that were checked against tabulated enthalpies (of metal halides, carbonyls and RuO₄), all four methods put the way from the gaseous precursor to the film too far uphill, by a mean 1.6 to 1.9 eV a molecule (47% to 57% of the mean size). Their spread doesn't show this error, and how it's shared among the steps is unknown.", "A random 75 early fragments were searched again, about three times as hard and from another seed. In rev-vdW-DF2 that found a state over 0.1 eV lower (3% of a mean formation energy) in 6 of them, by at most 0.8 eV. The larger ones among them had had about 50 to 65 starts on PET-MAD, where later ones have 112."], "first_starts_that_became_something_else_on_PET-MAD": {"NiCl* + Cl*": 14}, "adsorption_energy_eV": {"reaction": "NiCl2(g) → NiCl2*", "unpaired_electrons_in_the_gas": 2, "rev-vdW-DF2": -5.51, "r²SCAN+rVV10": -5.36, "optB88-vdW": -5.55, "RPBE": -4.56, "range": "0.99 eV, 19% of their mean size (0.19 eV without RPBE)", "signs": "agree"}, "formation_energy_eV": {"reaction": "Ni(solid) + 2 HCl(g) → NiCl2* + H2(g)", "rev-vdW-DF2": -4.08, "r²SCAN+rVV10": -4.29, "optB88-vdW": -4.28, "RPBE": -3.6, "range": "0.69 eV, 17% of their mean size (0.21 eV without RPBE)", "signs": "agree"}, "desorption": {"about": "Whole, by detailed balance with an ideal gas, assuming that every collision sticks with no barrier, on 15 sites a nm². It may react sooner. The adsorbate's atoms vibrate harmonically on a rigid slab, with imaginary modes and those under 50 cm⁻¹ raised to that, which understates the entropy of what is loosely bound.", "°C": [200, 300, 400], "rev-vdW-DF2_zero_point_change_on_adsorbing_eV": 0.02, "free_energy_of_adsorption_at_10_Pa_eV": {"rev-vdW-DF2": [-4.22, -3.97, -3.71], "r²SCAN+rVV10": [-4.08, -3.82, -3.56], "optB88-vdW": [-4.27, -4.01, -3.75], "RPBE": [-3.28, -3.02, -2.76]}, "log10_rate_constant_per_s": {"rev-vdW-DF2": [-41.1, -31.1, -24.0], "r²SCAN+rVV10": [-39.6, -29.8, -22.9], "optB88-vdW": [-41.6, -31.4, -24.3], "RPBE": [-31.0, -22.7, -16.9], "range": [10.6, 8.7, 7.4], "range_without_RPBE": [2.0, 1.6, 1.4]}}, "in_rev-vdW-DF2": {"bonded": "Ni to 4 Al; Cl to 1 Al (×2)", "bonds_to_the_slab_Å": {"Ni1–Al(s)": [2.36, 2.37, 2.37, 2.37], "Cl2–Al(s)": [2.31], "Cl3–Al(s)": [2.31]}, "own_bonds_Å": {"Ni1–Cl2": 2.35, "Ni1–Cl3": 2.36}, "bader_charge_e": -2.85, "bader_charges_e": {"Ni1": -1.37, "Cl2": -0.74, "Cl3": -0.75}, "work_function_eV": {"clean": 3.87, "with_it": 4.51}, "largest_move_of_a_slab_atom_Å": 0.41, "wavenumbers_cm-1": "54 61 99 121 164 167 198 259 265", "poses_and_their_eV_above_it_on_the_structures_mesh": [["Ni to 4 Al; Cl to 1 Al (×2)", 0.0], ["Ni to 4 Al; Cl to 1 Al (×2)", 0.19], ["Ni to 4 Al and 1 Ni; Cl to 1 Al (×2)", 0.34]], "structure_Å": "Ni1 0.00 0.00 1.45; Cl2 -1.07 -1.79 2.53; Cl3 1.07 1.79 2.55; Al(s) 1.54 -0.92 -0.09; Al(s) -1.54 0.92 -0.09; Al(s) 1.05 1.75 0.24; Al(s) -1.03 -1.73 0.22"}, "run_times": ["a search for a fragment's poses with the learned potential PET-MAD (93 atoms): 811 s on 16 vCPUs (Intel Xeon).", "relaxations with a learned potential, and not DFT (93 atoms): 17 s on one shared H100.", "rev-vdW-DF2 relaxation of a slab, 4 runs (90 to 93 atoms): 31 to 354 s each on 16 vCPUs (AMD EPYC, Intel Xeon).", "rev-vdW-DF2 single point on a slab, with a search for lower electronic states, 3 runs (90 to 93 atoms): 43 to 650 s each on 16 vCPUs (Intel Xeon).", "r²SCAN+rVV10 single point on a slab, with a search for lower electronic states, 2 runs (90 to 93 atoms): 135 to 167 s each on 16 vCPUs (AMD EPYC).", "optB88-vdW single point on a slab, with a search for lower electronic states, 2 runs (90 to 93 atoms): 32 to 58 s each on 16 vCPUs (AMD EPYC).", "RPBE single point on a slab, with a search for lower electronic states, 2 runs (90 to 93 atoms): 42 to 58 s each on 16 vCPUs (AMD EPYC).", "rev-vdW-DF2 force constants of an adsorbate by finite differences in the DFT code (93 atoms): 379 s on 16 vCPUs (AMD EPYC)."]}